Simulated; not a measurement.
{"formula": "Bi2Cu(SeO3)4", "space_group": "P2_1/c", "property": "relaxed structure and formation energy", "method": {"name": "r²SCAN+U (U = 3 eV on Cu)", "program": "dft", "known_error": "On oxides, oxysalts and halides of mono- and divalent Cu in our tests, each left out of the fit of its elements' energies, it missed measured formation enthalpies by 0.02 eV per atom on average. Its competing phases and elements may have used one too. Put on one zero, their energies agreed within 0.13 meV per atom in nine of ten, but about one magnetic run in fifty ended in another state."}, "notes": ["A learned potential took the relaxation's first steps, and DFT finished it. No distortion of lower symmetry was looked for, except any that an order of spins or orbitals brings, so the crystal may be unstable against one.", "The values with spin–orbit coupling rest on a further run, with no atom moved and the spins started along c. All the others leave it out. In our tests on four compounds of Pb, formation energies lay 0.12 eV per atom below measured enthalpies on average without the coupling, and 0.03 below with it.", "The hull is built from a list of measured and predicted phases of these elements, in the same method. Most of those were relaxed by a learned potential and then loosely by DFT, which in a few left the potential's cell as it was.", "The energies of the metals with a U, and of O₂, F₂ and Cl₂, each have a shift that is fitted to measured formation enthalpies.", "A label such as Se1 counts that element's sites, in the structure's order.", "Our list of phases has no other structure of this formula, so none was compared.", "In our tests on ten oxides and oxychlorides of divalent Cu, the gap in r²SCAN with a U missed measured ones by 0.4 eV on average, and was from 1.0 too narrow to 0.4 too wide.", "r²SCAN+U can choose the wrong magnetic order, or give one to a crystal that really has none.", "Where Cu is beyond divalent, the gap and the moments can be false: r²SCAN with a U gave both to LaCuO₃, whose films are paramagnetic metals (Wang et al., arXiv:2504.07369, 2025)."], "caution": "Some of these results are doubtful; see the notes after them.", "structure": {"cell": {"a": 10.614, "b": 7.293, "c": 8.171, "beta": 110.84}, "sites": [["Bi", "4e", 0.4016, 0.1193, 0.2517], ["Cu", "2a", 0, 0, 0], ["Se", "4e", 0.1317, 0.1662, 0.3863], ["Se", "4e", 0.3091, 0.6716, 0.3575], ["O", "4e", 0.0475, 0.1325, 0.8271], ["O", "4e", 0.1477, 0.1121, 0.1876], ["O", "4e", 0.2963, 0.2251, 0.4788], ["O", "4e", 0.3144, 0.6152, 0.562], ["O", "4e", 0.4079, 0.5157, 0.3062], ["O", "4e", 0.4193, 0.6442, 0.9171]], "relaxed_in": "r²SCAN+U (U = 3 eV on Cu)", "before_relaxation": {"source": "a calculated one from the Materials Project", "space_group": "P2_1/c", "cell": {"a": 10.834, "b": 7.463, "c": 8.18, "beta": 110.61}, "sites": [["Bi", "4e", 0.3989, 0.1152, 0.2521], ["Cu", "2a", 0, 0, 0], ["Se", "4e", 0.131, 0.1658, 0.3891], ["Se", "4e", 0.3133, 0.6721, 0.3554], ["O", "4e", 0.0425, 0.1378, 0.8255], ["O", "4e", 0.1467, 0.1097, 0.1873], ["O", "4e", 0.2949, 0.2258, 0.4784], ["O", "4e", 0.3115, 0.615, 0.5596], ["O", "4e", 0.4124, 0.5168, 0.3057], ["O", "4e", 0.4231, 0.6448, 0.9204]]}}, "values": {"formation_energy_eV_per_atom": -1.079, "energy_above_hull_meV_per_atom": 0, "band_gap_eV": 2.29, "gap_is_direct": false, "least_direct_gap_eV": 2.44, "density_g_per_cm3": 5.56, "volume_Å3_per_atom": 15.56, "magnetic_order": "ferromagnetic", "kind_of_order_is_decided_in_this_method": false, "net_moment_μB_per_formula_unit": 1.0, "formation_energy_with_spin_orbit_eV_per_atom": -1.02, "band_gap_with_spin_orbit_eV": 2.26, "dimensions_of_bonding": 3, "is_polar": false, "nearest_neighbours_Å": {"Se–O": 1.69, "Cu–O": 1.92, "Bi–O": 2.27}, "neighbours": {"Bi": "8 O at 2.27 to 2.92 Å [1 more O at 3.22 Å]", "Cu": "4 O (2 at 1.92 and 2 at 1.94 Å) [CuO₄ square]", "Se1 and Se2": "3 O at 1.69 to 1.74 Å [SeO₃ trigonal pyramid]", "O1": "1 Se at 1.70 Å and 1 Cu at 1.92 Å (Se–O–Cu 118°)", "O2": "1 Se at 1.74 Å, 1 Cu at 1.94 Å (Se–O–Cu 121°) and 1 Bi at 2.56 Å", "O3": "1 Se at 1.69 Å and 2 Bi at 2.39 and 2.60 Å", "O4": "1 Se at 1.70 Å and 1 Bi at 2.27 Å (Se–O–Bi 136°)", "O5 and O6": "1 Se at 1.70 to 1.73 Å and 2 Bi (1 at 2.32 to 2.36 and 1 at 2.70 to 2.92 Å)"}, "lowest_mixture_of_other_formulas": [{"formula": "Bi2(SeO3)3", "space_group": "P2_1/c", "share_of_atoms": 0.737, "formation_energy_eV_per_atom": -1.148, "structure_is_from": "the Materials Project"}, {"formula": "CuSeO3", "space_group": "Pbca", "share_of_atoms": 0.263, "formation_energy_eV_per_atom": -0.882, "structure_is_from": "the Materials Project"}], "energy_above_that_mixture_meV_per_atom": -1}, "notes_on_the_results": {"notes": ["The lowest orders that were compared lie within 1 meV per magnetic atom of each other, so in this method the crystal would order only below about 10 K, if at all, unless other pairs of spins couple more strongly.", "The formation energy is relative to rhombohedral Bi, Cu's fitted energy, trigonal Se and O₂'s fitted energy.", "The relaxed crystal is itself among the listed phases, one from the Materials Project, and the Materials Project or the COD lists a sample in its space group.", "The magnetic order is undecided, since the lowest states are too close to rank with confidence.", "Occupations of the d shells' natural orbitals, out of 1 for each spin, with U = 3 eV on Cu: Cu, majority 1.00 × 2, 0.99 × 2, 0.98 and minority 1.00 × 2, 0.99, 0.98, 0.34.", "The electrons with a U may settle in several states, and this is the lowest that a search found in this cell.", "The band gap runs from the top of the valence bands at a point near k = (0, 0.25, 0) in the majority spin to the bottom of the conduction bands at a point near k = (0.29, 0, −0.12) in the other. At their nearest, the two edges' k-points lie 0.28 Å⁻¹ apart. The least direct gap within one spin lies at a point near k = (0.47, 0.04, −0.16). Here k is in the reciprocal axes of the conventional cell."]}, "run_times": {"relaxation_and_ground_state": ["The learned potential PET-MAD, first guess at the structure, which DFT may not use (38 atoms): 16 s on 4 vCPUs (Intel Xeon).", "r²SCAN+U single point, 17 runs: from 13 s (38 atoms, 24 k-points, light settings) to 2.8 min (76 atoms, 36 k-points, spin-polarised) on 16 vCPUs (AMD EPYC), summing to 11 min.", "r²SCAN+U search for the lowest filling of the orbitals, 2 runs (38 atoms, 6 k-points, spin-polarised, light settings): 42 s to 3.8 min each on 4 vCPUs (AMD EPYC).", "r²SCAN+U relaxation (38 atoms, 24 k-points, spin-polarised, 7 steps): 50 s on 16 vCPUs (AMD EPYC).", "r²SCAN+U single point with band energies, 4 runs (38 atoms, spin-polarised): from 31 s (12 k-points, bands at 21 k-points) to 87 s (72 k-points, bands at 57 k-points) on 16 vCPUs (AMD EPYC), summing to 4.2 min.", "r²SCAN+U+SOC single point with band energies (38 atoms, 12 k-points, bands at 21 k-points): 9.2 min on 16 vCPUs (AMD EPYC).", "Together these used 7.1 vCPU-hours."]}}